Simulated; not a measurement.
{"formula": "RbDyO2", "space_group": "R-3m", "property": "point defect", "of": {"defect": "Rb on Dy's site"}, "method": {"name": "r²SCAN supercell at one k-point, searched from several starting structures in PBEsol, corrected for its size, and set against HSE06's band edges", "program": "VASP 6.6.1, with our DFT code for the band edges and the permittivity, and pydefect 0.10.1 for the correction", "known_error": "This sort of defect wasn't checked systematically, but donors' levels deeper than 0.1 eV were 0.4 eV from measured ones on average, and anion vacancies' 0.6 eV, and localised holes were up to 0.8 eV too deep; formation energies were 0.5 eV off for Schottky and Frenkel pairs, nearly all in halides, and a like calculation of neutral oxygen vacancies was 0.8 eV off."}, "notes": ["Charges from 0 to −2 were calculated, in a supercell of 48 atoms whose images lie 9.7 Å apart. There, at one mean-value k-point, away from Γ, VASP relaxed eight defect structures with PBEsol, and then, with r²SCAN, the best at each charge that the defect held. A relaxation stops, often at its first step in the second functional, once it is predicted to gain under 4 meV more in the first or 8 meV in the second, and that gain is counted. One that runs out of steps may have up to 50 meV left. The size correction (after Kumagai and Oba) uses a static permittivity of 10.0 to 17.0 by axis.", "Aligned by the mean electrostatic potential, HSE06's valence-band top lies 0.72 eV below r²SCAN's, and its conduction-band bottom 0.27 eV above r²SCAN's, whose gap is 4.08 eV with the supercell's settings. The 4f electrons of Dy are held in the core, so any band edge, level or trapping that they would bring is left out. Unless it is said below, a deep level stays put while those edges move, so its depth changes by that edge's shift.", "The remaining notes are on the crystal's structure and ground state.", "Dy is calculated as trivalent, with its 4f electrons held in the core, so their moment and levels are left out. Its PAW file is pslibrary's, regenerated with an added f projector that was set by agreement with VASP.", "The gap in r²SCAN is usually too narrow, but the 4f levels that are left out, above all Pr's and Tb's, can really lie inside a wide gap, and make the real one narrower still."], "caution": "Some of these results are doubtful; see the notes after them.", "structure": {"cell": {"a": 3.478, "c": 19.527}, "sites": [["Rb", "3a", 0, 0, 0], ["Dy", "3b", 0, 0, 0.5], ["O", "6c", 0, 0, 0.2253]], "relaxed_in": "r²SCAN", "starting_structure": "a measured one from the Crystallography Open Database"}, "values": {"host_band_gap_eV": 5.08, "stable_charges": [0, -1, -2], "further_charges_may_be_stable": true, "transition_levels": [{"charges": "0/-1", "above_valence_band_eV": null, "below_conduction_band_eV": null}, {"charges": "-1/-2", "above_valence_band_eV": 1.66, "below_conduction_band_eV": 3.41, "kind": "hole localised at the defect"}], "formation_energy_with_fermi_level_at_valence_band_top_eV": {"0": null, "-1": 3.91, "-2": 5.58}, "formation_energy_with_fermi_level_in_mid_gap_eV": 0.5, "growth_for_these_energies": {"favours_the_defect": "most", "chemical_potentials_from_elements_at_0_K_eV": {"Rb": -0.9, "Dy": -8.3}, "in_equilibrium_with": ["solid Rb₂O₂ from the Materials Project"]}, "opposite_growth": {"chemical_potentials_from_elements_at_0_K_eV": {"Rb": 0.0, "Dy": -3.4}, "in_equilibrium_with": ["elemental Rb", "solid Dy₂O₃ from the Materials Project"], "adds_to_formation_energy_eV": 4.0}, "unpaired_electrons_outside_4f_shells": {"-1": 1, "-2": 0}, "capture_of_a_carrier": {"charge_before": -1, "captures": "electron", "zero_phonon_line_eV": 3.41, "relaxation_energy_eV": 1.01, "mean_phonon_energy_meV": 35, "huang_rhys_factor": 28.8, "classical_barrier_to_nonradiative_capture_eV": 1.42, "emission_peak_if_radiative_eV": 2.4, "emission_width_at_300_K_eV": 0.58}}, "ground_state": {"method": "r²SCAN", "program": "our DFT code", "energy_above_hull_meV_per_atom": 0, "magnetic_order_without_4f_moments": "none"}, "notes_on_the_results": {"notes": ["The level (0/−1) isn't given: a further hole may well be held like the one before it, but this method can't show how deeply. At the level (−1/−2) the hole is localised on a single O (one with 2 Dy and 4 Rb neighbours). Its energy is taken from the orbital that it empties, in the distorted cell with that orbital filled, since r²SCAN would spread it out, and moves with the valence-band top from r²SCAN to HSE06. It isn't known whether the defect can turn positive.", "At a charge of −2, it has 6 O at 2.68 Å, where Dy had 6 O at 2.31 Å. At a charge of −1 the defect has the localised hole. 70% of its orbital is on one O, with 10% on one Rb nearby. The O's 2 bonds to Dy, of 2.26 Å, lengthen by 0.21 Å, and its 4 bonds to Rb, of 2.65 to 2.95 Å, change by between −0.08 and +0.01 Å.", "At a charge of −1 the defect can capture an electron from the conduction-band bottom, which frees 3.41 eV. The atoms then move, by 3.5 amu^½ Å in mass-weighted distance, and give 1.01 eV to phonons, so the emission peaks at 2.40 eV. Of that relaxation, 0.44 eV is the correction for the cell's size, mostly for the ions' polarisation beyond it. The motion and its forces are only those within the cell. By the forces that set off that motion, the phonons' mean energy is 35 meV, and so the Huang–Rhys factor is 29. That makes the band 0.44 eV wide at half its height in the cold, and 0.58 eV at 300 K. The two states' parabolas cross 1.4 eV up, which is the classical barrier to capture without light. Any error in HSE06's gap passes into these energies. Stiff modes rule the phonons' mean energy, so the Huang–Rhys factor is a lower bound. In our tests in GaN, this method's emission peaks were 0.15 to 0.9 eV too low.", "These further numbers aren't settled. A state at a charge of 0 isn't counted, since this method can't put a further, loosely held hole on the same footing as the trapped first one. If it is counted, then by r²SCAN's own states, at 0, −1 and −2, without the trapped one, (0/−1) lies 0.77 eV inside the valence band. A carrier in a wide orbital is counted from its band edge there, and moves with it from r²SCAN to HSE06. The energy of so spread a hole depends on the cell. At its one k-point, the perfect crystal's highest filled level lies 0.06 eV below the valence-band top.", "By this method a hole also traps itself in the perfect crystal, by 0.49 eV, so no more than the rest of its depth binds it to the defect.", "These numbers aren't settled, and are only for information. With the Fermi level at the valence-band top, the formation energy came out at 3.80 eV or less at a charge of 0. A bound isn't a run's energy, but that of the next charge with a weakly bound carrier added.", "O₂ is taken as no richer than at 1000 K and 1 bar, and all else is at 0 K. With the Fermi level less than 2.29 eV below the conduction-band bottom its energy is below zero, so it would form until it had pushed the Fermi level back.", "Only the nearest neighbours are listed, so longer bonds may be left out. HSE06 often makes so wide a gap too narrow, by a few tenths of an eV or, in the widest, by over 2 eV, so levels may lie further from one edge or both than is given, and one just inside the true gap may be missed. The edges' error also passes into the formation energies of charged states, and of those with a shallow or localised carrier.", "Another form of this crystal is 2 meV per atom lower, so this one may be unstable to a distortion that this supercell can't hold."]}, "run_times": {"this_property": ["Our DFT code, r²SCAN single point (4 atoms, 196 k-points): 5 s on 4 vCPUs (AMD EPYC).", "Our DFT code, HSE06 single point with band energies (4 atoms, 81 k-points, bands at 2 k-points): 19 s on 16 vCPUs (AMD EPYC).", "Our DFT code, r²SCAN single point with band energies (4 atoms, 432 k-points, bands at 4 k-points): 7 s on 4 vCPUs (AMD EPYC).", "Our DFT code, r²SCAN DFPT Γ-point phonons, permittivity and Born charges with their ground state (4 atoms, 196 k-points, 256-point k-mesh for the field's response in a reduced basis, 672-point k-mesh for the sum of the electric susceptibility): 99 s on 4 vCPUs (Intel Xeon 6975P-C).", "pydefect, finite-size charge corrections, 11 runs: 2 to 6 s each on 4 vCPUs (AMD EPYC), summing to 37 s.", "Its runs, timed or not, include those on the perfect crystal, and any on an element, but not those behind its hull of competing phases."]}}